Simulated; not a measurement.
{"formula": "GaAl3As4", "space_group": "P-43m", "property": "point defect", "of": {"defect": "interstitial Al"}, "method": {"name": "r²SCAN supercell at one k-point, searched from several starting structures in PBEsol, corrected for its size, and set against HSE06's band edges", "program": "VASP 6.6.1, with our DFT code for the band edges and the permittivity, and pydefect 0.10.1 for the correction", "known_error": "This sort of defect wasn't checked systematically, but donors' levels deeper than 0.1 eV were 0.4 eV from measured ones on average, and anion vacancies' 0.6 eV; formation energies were 0.5 eV off for Schottky and Frenkel pairs, nearly all in halides, and a like calculation of neutral oxygen vacancies was 0.8 eV off."}, "notes": ["Charges from +3 to +1 were calculated, in a supercell of 48 atoms whose images lie 9.8 Å apart. There, at one mean-value k-point, away from Γ, VASP relaxed twelve defect structures with PBEsol, and then, with r²SCAN, the best at each charge that the defect held. A relaxation stops, often at its first step in the second functional, once it is predicted to gain under 4 meV more in the first or 8 meV in the second, and that gain is counted. One that runs out of steps may have up to 50 meV left. The size correction (after Kumagai and Oba) uses a static permittivity of 11.0.", "The remaining notes are on the crystal's structure and ground state.", "The gap in r²SCAN is typically 20 to 30% too narrow, by our tests."], "caution": "Some of these results are doubtful; see the notes after them.", "values": {"host_band_gap_eV": 1.9, "stable_charges": [3, 1], "further_charges_may_be_stable": true, "transition_levels": [{"charges": "+3/+1", "above_valence_band_eV": 0.45, "below_conduction_band_eV": 1.45}], "formation_energy_with_fermi_level_at_valence_band_top_eV": {"+3": 0.67, "+2": 1.45, "+1": 1.57}, "formation_energy_with_fermi_level_in_mid_gap_eV": 2.52, "growth_for_these_energies": {"favours_the_defect": "most", "chemical_potentials_from_elements_at_0_K_eV": {"Al": -0.34}, "in_equilibrium_with": ["elemental Ga", "solid AlAs from the Materials Project"]}, "opposite_growth": {"chemical_potentials_from_elements_at_0_K_eV": {"Al": -1.25}, "in_equilibrium_with": ["elemental As", "solid GaAs from the Materials Project"], "adds_to_formation_energy_eV": 0.91}, "capture_of_a_carrier": {"charge_before": 3, "captures": "electron", "zero_phonon_line_eV": 1.12, "relaxation_energy_eV": 0.08, "mean_phonon_energy_meV": 28, "huang_rhys_factor": null, "classical_barrier_to_nonradiative_capture_eV": null, "emission_peak_if_radiative_eV": 1.04, "emission_width_at_300_K_eV": 0.16}}, "structure": {"cell": {"a": 5.677}, "sites": [["Ga", "1a", 0, 0, 0], ["Al", "3c", 0, 0.5, 0.5], ["As", "4e", 0.2504, 0.2504, 0.2504]], "relaxed_in": "r²SCAN", "starting_structure": "an ordered model of a disordered alloy, made by putting other elements into a structure from the Materials Project or the Crystallography Open Database and relaxing it with the learned potential PET-OMat"}, "ground_state": {"method": "r²SCAN", "program": "our DFT code", "energy_above_hull_meV_per_atom": 3, "magnetic_order": "none"}, "notes_on_the_results": {"notes": ["Aligned by the mean electrostatic potential, HSE06's valence-band top lies 0.21 eV below r²SCAN's, and its conduction-band bottom 0.18 eV above r²SCAN's, whose gap is 1.51 eV with the supercell's settings. Unless it is said below, a deep level stays put while those edges move, so its depth changes by that edge's shift.", "The level (+3/+1) takes more than one electron at once (negative U), and there the charge +2 lies 0.33 eV higher.", "At a charge of +3, it has 4 As at 2.46 Å and 6 Al at 2.94 to 2.97 Å. At a charge of +1, it has 4 As at 2.41 to 2.54 Å and 1 Ga at 2.62 Å, and one Ga atom has moved 2.5 Å away from it.", "These energies put the crystal 3 meV per atom above its competing phases of other formulas, which is within the functional's error, so it is taken as level with them, which narrows the chemical potentials' range or fixes them. From its element at 0 K, whatever else that would form, it costs 0.35 eV less.", "At a charge of +3 the defect can capture an electron from the conduction-band bottom, which frees 1.12 eV. The atoms then move, by 1.3 amu^½ Å in mass-weighted distance, and give 0.08 eV to phonons, so the emission peaks at 1.04 eV. By the forces that set off that motion, the phonons' mean energy is 28 meV. That makes the band 0.11 eV wide at half its height in the cold, and 0.16 eV at 300 K. The classical barrier to capture and the Huang–Rhys factor are too sensitive to the small forces that were left on the initial structure to be given. Any error in HSE06's gap passes into these energies. This capture is at the level (+3/+2), 0.78 eV above the valence-band top and 1.12 eV below the conduction-band bottom. That isn't among the levels above, since the state at a charge of +2 misses being stable by 0.33 eV where it comes nearest. In that state, with one unpaired electron and 46% of the atoms' spin on one Al and two Ga, it has 4 As at 2.52 Å and 6 Al at 2.92 to 2.95 Å. Stiff modes rule the phonons' mean energy, so a Huang–Rhys factor made from it would be a lower bound. In our tests in GaN, this method's emission peaks were 0.15 to 0.9 eV too low.", "No run was made at a negative charge, since the search stops where PBEsol shows no level of the defect's own for more electrons, so such a state isn't ruled out. At charges of +3 and +1, five of the structures began with this Al exchanged with a nearby Ga, or in a further void, between cations. Low-lying results were relaxed at neighbouring charges too. The promising ones were relaxed with r²SCAN too, and were to count only where they lay over 0.05 eV below the best other structure. In VASP's runs with r²SCAN, those led to a lower structure than the rest of the search did, by 0.97 eV at +1. At +1 this Al has taken the place of one Ga, and lies 0.16 Å from that site. So the defect is there really Al on Ga's site, with an interstitial Ga 2.62 Å away. At +1 that Ga has 4 Al at 2.62 Å and 6 As at 2.88 Å. No barrier between the forms was calculated, so a higher one may persist, with other levels. With a shallow or a trapped carrier, the defect keeps the form that it has at the charge which binds that carrier. Not every stable charge has that form, and a level between two forms holds only in equilibrium, since the atoms have to change places. Once this Al has the site of one Ga, and that atom lies about 4.4 Å away or more, the two are taken as separate defects, and aren't counted here. Those may together cost less.", "No charge more negative than +1 was calculated. The defect may rearrange again to take more carriers, so which of those are stable isn't known.", "These numbers aren't settled, and are only for information. With the Fermi level at the valence-band top, the formation energy came out at 3.45 eV at a charge of 0. Counted from the valence-band top, the runs put the level (+1/0) at 1.88 eV.", "The size correction reaches 1.8 eV, so the energy at a charge of +3 is less sure. Each charge's spin was chosen in PBEsol, at a k-point that splits degenerate levels, so a higher one may be the true one. Only its likeliest places were calculated, so a lower one may have been missed. Only the nearest neighbours are listed, so longer bonds may be left out."]}, "run_times": {"this_property": ["Our DFT code, r²SCAN single point (8 atoms, 54 k-points): 6 s on 4 vCPUs (AMD EPYC).", "Our DFT code, HSE06 single point with band energies (8 atoms, 54 k-points, bands at 1 k-point): 14 s on 16 vCPUs (AMD EPYC).", "Our DFT code, r²SCAN single point with band energies (8 atoms, 5×5×5 k-mesh, bands at 4 k-points): 4 s on 4 vCPUs (AMD EPYC).", "Our DFT code, r²SCAN DFPT Γ-point phonons, permittivity and Born charges with their ground state (8 atoms, 5×5×5 k-mesh, 5×5×5 k-mesh for the density and further k-points of its own for the field's response): 24 s on 16 vCPUs (AMD EPYC).", "pydefect, finite-size charge corrections, 19 runs: 2 to 4 s each on 4 vCPUs, summing to 51 s.", "Its runs, timed or not, include those on the perfect crystal, and any on an element, but not those behind its hull of competing phases."]}}